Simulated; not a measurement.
{"formula": "LaIrGe2Si", "space_group": "I4mm", "property": "relaxed structure and formation energy", "method": {"name": "r²SCAN", "program": "dft", "known_error": "On alloys and other crystals with few anions or none in our tests, it missed measured formation enthalpies by 0.05 eV per atom and volumes by 1.5% on average. Its competing phases and elements may have used any of our builds. Put on one zero, their energies agreed within 0.13 meV per atom in nine of ten, but about one magnetic run in fifty ended in another state."}, "notes": ["A learned potential took the relaxation's first steps, and DFT finished it. No distortion of lower symmetry was looked for, except any that an order of spins or orbitals brings, so the crystal may be unstable against one.", "The values with spin–orbit coupling rest on a further run, with no atom moved. All the others leave it out.", "The hull is built from a list of measured and predicted phases of these elements, in the same method. Most of those were relaxed by a learned potential and then loosely by DFT, which in a few left the potential's cell as it was.", "In our tests the cohesive energies of 22 transition metals missed by 0.4 eV per atom on average, and a compound carries its elements' errors in proportion.", "The states at the Fermi level are averaged over about 0.1 eV.", "The formation energy is relative to double hcp La, fcc Ir, diamond Ge and diamond Si.", "Our list of phases has no other structure of this formula, so none was compared."], "values": {"formation_energy_eV_per_atom": -0.797, "energy_above_hull_meV_per_atom": 21, "cohesive_energy_eV_per_atom": 5.49, "band_gap_eV": 0.0, "states_at_fermi_level_per_eV_per_atom": 0.3, "unenhanced_sommerfeld_coefficient_mJ_per_K2_per_mol_of_atoms": 0.71, "density_g_per_cm3": 8.66, "volume_Å3_per_atom": 19.35, "magnetic_order": "none", "formation_energy_with_spin_orbit_eV_per_atom": -0.792, "band_gap_with_spin_orbit_eV": 0.0, "states_at_fermi_level_with_spin_orbit_per_eV_per_atom": 0.3, "dimensions_of_bonding": 3, "is_polar": true, "nearest_neighbours_Å": {"Ir–Si": 2.32, "Ir–Ge": 2.47, "La–Ge": 3.22}, "neighbours": {"La": "8 Ge (4 at 3.22 and 4 at 3.43 Å), 4 Si at 3.22 Å and 5 Ir at 3.46 Å", "Ir": "1 Si at 2.32 Å, 4 Ge at 2.47 Å and 5 La at 3.46 Å", "Ge": "2 Ir at 2.47 Å, 2 Si at 2.69 Å, 4 Ge at 3.12 Å and 4 La (2 at 3.22 and 2 at 3.43 Å)", "Si": "1 Ir at 2.32 Å, 4 Ge at 2.69 Å and 4 La at 3.22 Å"}, "lowest_mixture_of_other_formulas": [{"formula": "LaIrGe3", "space_group": "I4mm", "share_of_atoms": 0.5, "formation_energy_eV_per_atom": -0.774, "structure_is_from": "the Materials Project"}, {"formula": "LaIrGeSi2", "space_group": "I4mm", "share_of_atoms": 0.5, "formation_energy_eV_per_atom": -0.861, "structure_is_from": "OQMD"}], "energy_above_that_mixture_meV_per_atom": 21}, "structure": {"cell": {"a": 4.413, "c": 9.937}, "sites": [["La", "2a", 0, 0, 0], ["Ir", "2a", 0, 0, 0.3486], ["Ge", "4b", 0, 0.5, 0.2363], ["Si", "2a", 0, 0, 0.5816]], "relaxed_in": "r²SCAN", "before_relaxation": {"source": "a calculated one from the Open Quantum Materials Database", "space_group": "I4mm", "cell": {"a": 4.421, "c": 10.025}, "sites": [["La", "2a", 0, 0, 0], ["Ir", "2a", 0, 0, 0.348], ["Ge", "4b", 0, 0.5, 0.2346], ["Si", "2a", 0, 0, 0.5803]]}}, "notes_on_the_results": {"notes": ["No lower state came from starting with parallel or opposed spins."]}, "run_times": {"relaxation_and_ground_state": ["The learned potential PET-MAD, first guess at the structure, which DFT may not use (5 atoms): 14 s on 4 vCPUs (AMD EPYC).", "r²SCAN single point, 11 runs: from 6 s (5 atoms, 5×5×5 k-mesh, spin-polarised) to 17 s (10 atoms, 216 k-points, spin-polarised, light settings) on 4 vCPUs (AMD EPYC), summing to 1.9 min.", "r²SCAN single point (10 atoms, 256 k-points, spin-polarised, light settings): 14 s on 16 vCPUs (AMD EPYC).", "r²SCAN relaxation (5 atoms, 400 k-points, 6 steps): 15 s on 4 vCPUs (AMD EPYC).", "r²SCAN single point with band energies (5 atoms, 512 k-points, bands at 199 k-points): 18 s on 4 vCPUs (AMD EPYC).", "r²SCAN single point with density of states (5 atoms, 243 k-points, 1,944-point k-mesh for the density of states): 21 s on 4 vCPUs (AMD EPYC).", "r²SCAN+SOC single point with density of states (5 atoms, 243 k-points, 1,944-point k-mesh for the density of states): 17 s on 16 vCPUs (AMD EPYC).", "Together these used 20 vCPU-minutes."]}}